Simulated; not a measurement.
{"formula": "AgCl", "space_group": "Fm-3m", "property": "the elastic constants, and the bulk, shear and Young's moduli", "method": {"name": "small strains, starting from the crystal as relaxed in r²SCAN", "program": "our DFT code", "run_in": "r²SCAN", "as_run": ["Our DFT code strained the relaxed crystal, in r²SCAN."], "in_general": "The cell is strained slightly along each independent direction, its atoms are relaxed, and the elastic constants are read from the stresses, in the ground state's own method and magnetic order. The moduli are Hill's means for a dense polycrystal at 0 K. They say how a perfect crystal gives at first, and nothing of when it yields or breaks. Our DFT code, VASP or ABINIT gives the forces and stresses, and our own scripts fit the constants to them. Outside our DFT code they also relax the atoms, and they correct VASP's stress for its cutoff."}, "notes": ["Our DFT code strained the relaxed crystal, in r²SCAN."], "values": {"bulk_modulus_in_GPa": 51, "shear_modulus_in_GPa": 8, "Young's_modulus_in_GPa": 24}, "structure": {"cell": {"a": 5.545}, "sites": [["Ag", "4a", 0, 0, 0], ["Cl", "4b", 0.5, 0.5, 0.5]], "relaxed_in": "r²SCAN", "starting_structure": "a measured one from the Crystallography Open Database"}, "notes_on_the_results": {"notes": ["Elastic constants in GPa (atoms relaxed under strains of about 1%): C₁₁ = 70.1, C₁₂ = 40.7, C₄₄ = 5.6.", "A polycrystal, by Hill's mean: bulk modulus 50.5 GPa, shear modulus 8.4 GPa, Young's modulus 23.8 GPa, Poisson's ratio 0.42."]}, "run_times": {"this_calculation": ["Our DFT code, r²SCAN relaxation in a fixed cell for the elastic constants, 2 runs (2 atoms, 432 k-points, 1 step): 3 to 6 s each on 4 vCPUs (Intel Xeon)."]}}